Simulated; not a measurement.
{"material": "P6₃/mmc Hf₃Al₃C₅(0001) on P6₃/mmc AlTi₄N₃(0001)", "family": "joints between two conductors", "design": {"substrate": "AlTi4N3", "film": "Hf3Al3C5", "fit": 1}, "method": "One abrupt interface between two stoichiometric slabs in vacuum, at 0 K, with the film strained to the substrate. Indices are on the axes of each space group's standard setting. Each crystal was relaxed beforehand in r²SCAN+rVV10 in VASP. The learned potential PET-MAD ranked its faces and endings, and with D3 chose the arrangement, and but for magnetic metals and some other magnets set the film's thinning and inner displacements and each slab's far face, which DFT holds as they are. r²SCAN+rVV10 in our DFT code (PAW, 480 eV, dipole correction) relaxed up to 6 Å on each side of the interface, and the same atoms of each slab alone, for up to three pairs of endings. The values are those of the pair with the highest work of separation less the cost of its two cuts, which is the potential's less what the bare slabs gain in DFT.", "check_against_measurements": {"summary": "The works were compared with published values for 30 pairs. The 6 pairs of solid elements, whose values rest on estimated surface energies, were 0.27 J/m² off (root mean square), but the 24 of a metal on a carbide, nitride or boride, mostly measured as liquid drops and then raised by 28% (the median by which the solid metals' calculated surface energies exceed their liquids' measured surface tensions), were 1.3 J/m² too high on average, and their differences hardly beat predicting none (1.15 against 1.26 J/m²). The work functions of 41 faces, nearly all of elements, were 0.31 eV off, and 0.11 eV too low on average. Works between other compounds, and the distance, are unchecked. About a fifth of the library was added after this comparison: most of its magnets, ordered alloys and semimetals, every crystal of over 24 atoms, and those with Pr, Nd or a noble gas.", "properties": {"work of separation": {"bar": "missed, with an error in a change of 1.18 J/m², against a bar of 0.45 and 1.44 for predicting no change", "least_change_taken_as_resolved": "1.45 J/m²"}, "contact potential": {"bar": "missed, with an error in a change of 0.41 eV, against a bar of 0.30 and 0.82 for predicting no change", "least_change_taken_as_resolved": "0.45 eV"}}}, "warnings": ["Nothing tests how far the two crystals would react in time, or whether this interface could be grown. Other faces, endings or oxygen contents can give very different values."], "caution": "Some of these results are doubtful; see the notes after them.", "substrate": {"formula": "AlTi4N3", "space_group": "P6_3/mmc", "lattice_lengths_A": [2.978, 2.978, 23.392], "face": "(0001)", "cells_in_the_ending": 1, "outer_planes_before_relaxing": "Ti, N at 1.2 Å, Ti at 2.4 Å", "on_the_relaxed_bare_face": "each element's outermost atom lies at a depth of 0.0 Å for Ti, 1.1 Å for N and 9.4 Å for Al", "bare_work_function_eV": 4.89}, "film": {"formula": "Hf3Al3C5", "space_group": "P6_3/mmc", "lattice_lengths_A": [3.312, 3.312, 27.327], "face": "(0001)", "cells_in_the_ending": 1, "outer_planes_before_relaxing": "Al, C at 0.7 Å, Hf at 2.2 Å", "on_the_relaxed_bare_face": "each element's outermost atom lies at a depth of 0.0 Å for Al, 0.5 Å for C and 2.2 Å for Hf", "note": "The lattice lengths are the unstrained crystal's, and the bare levels the strained film's.", "bare_work_function_eV": 2.85}, "fit": "7 cells of Hf₃Al₃C₅(0001) on 9 of AlTi₄N₃(0001), with [1-540] along [11-20], in 69.1 Å² and 149 atoms; the film is strained by +2.0% and +2.0% in the plane and −1.0% along its normal", "values": {"work_of_separation_J_per_m2": 3.43, "shortest_distance_across_A": 2.67, "contact_potential_eV": -2.04}, "standard_errors": {}, "definitions": {"work_of_separation_J_per_m2": "The energy to part the interface into two relaxed slabs, with the film still strained.", "shortest_distance_across_A": "The shortest distance between an atom of the substrate and one of the film.", "contact_potential_eV": "The film's work function less the substrate's, on the bare faces that join."}, "search": ["the learned potential PET-MAD, with D3's dispersion, relaxed 64 placings of 4 pairs of endings, and has a work of separation of 3.71 J/m² for this one", "AlTi₄N₃ ends, before relaxing and in one cell of its face, in Ti, N at 1.2 Å, Ti at 2.4 Å", "Hf₃Al₃C₅ ends, before relaxing and in one cell of its face, in Al, C at 0.7 Å, Hf at 2.2 Å"], "other_endings": ["in the same DFT with Hf₃Al₃C₅ ending in AlC, Al at 2.0 Å, C at 2.7 Å, which ranks 0.28 J/m² behind: contact potential −0.36 eV and work of separation 3.17 J/m², with a bare work function of 4.53 eV for Hf₃Al₃C₅ and C–Ti nearest across (its joined cell's furthest atom, of Al, moved 0.46 Å)", "in the same DFT with AlTi₄N₃ ending in Al, Ti at 2.2 Å, which ranks 1.02 J/m² behind: contact potential −1.17 eV and work of separation 2.40 J/m², with a bare work function of 4.02 eV for AlTi₄N₃ and Al–Al nearest across (its joined cell's furthest atom, of Al, moved 0.18 Å)"], "bonding": "shortest distance across 2.67 Å (Al–Ti, the film's atom first); contacts within 1.17 times their covalent radii and 0.7 Å of both atoms' shortest: Al–Ti 18.8 per nm² at 2.67–3.27 Å", "structure": {"cell_A": [[8.935, 0.0, 0.0], [-4.468, 7.738, 0.0], [0.0, 0.0, 38.4]], "symbols": "Al Ti N Ti N Ti N Ti Al Ti N Ti N Ti N Ti Al Ti N Ti N Ti N Ti Al Ti N Ti N Ti N Ti Al Ti N Ti N Ti N Ti Al Ti N Ti N Ti N Ti Al Ti N Ti N Ti N Ti Al Ti N Ti N Ti N Ti Al Ti N Ti N Ti N Ti Al C Al C Hf C Hf C Hf C Al Al C Al C Hf C Hf C Hf C Al Al C Al C Hf C Hf C Hf C Al Al C Al C Hf C Hf C Hf C Al Al C Al C Hf C Hf C Hf C Al Al C Al C Hf C Hf C Hf C Al Al C Al C Hf C Hf C Hf C Al", "substrate_atoms": 72, "positions_from_the_learned_potential_A": [[1.49, 0.86, 7.34], [4.46, 7.74, 9.56], [-0.0, 1.72, 10.72], [1.48, 0.86, 11.91], [4.46, 7.73, 13.15], [0.0, 1.73, 14.38], [1.49, 0.81, 15.56], [4.42, 7.74, 16.61], [-0.0, 3.43, 7.34], [7.44, 2.58, 9.56], [-1.49, 4.3, 10.72], [-0.01, 3.44, 11.91], [7.44, 2.58, 13.15], [-1.49, 4.31, 14.42], [0.05, 3.46, 15.57], [-1.46, 2.61, 16.64], [-1.49, 6.01, 7.34], [5.95, 5.16, 9.56], [-2.98, 6.88, 10.72], [-1.5, 6.02, 11.91], [5.95, 5.14, 13.16], [-2.98, 6.84, 14.41], [-1.48, 6.0, 15.59], [5.94, 5.2, 16.84], [4.46, 0.86, 7.34], [-1.49, 7.74, 9.56], [2.97, 1.72, 10.72], [4.46, 0.86, 11.91], [-1.49, 7.73, 13.16], [2.98, 1.72, 14.43], [4.44, 0.86, 15.61], [-1.52, 7.69, 16.73], [2.97, 3.43, 7.34], [1.48, 2.58, 9.56], [1.49, 4.3, 10.72], [2.97, 3.44, 11.91], [1.5, 2.58, 13.15], [1.51, 4.31, 14.43], [2.99, 3.43, 15.66], [1.51, 2.51, 16.7], [1.49, 6.01, 7.34], [-0.0, 5.16, 9.56], [-0.0, 6.88, 10.72], [1.48, 6.02, 11.91], [0.01, 5.16, 13.16], [-0.01, 6.88, 14.41], [1.48, 6.03, 15.6], [0.03, 5.15, 16.74], [7.44, 0.86, 7.34], [1.48, 7.74, 9.56], [5.95, 1.72, 10.72], [7.44, 0.86, 11.91], [5.95, 0.01, 13.16], [5.92, 1.74, 14.42], [7.41, 0.89, 15.56], [5.94, 0.05, 16.72], [5.95, 3.43, 7.34], [4.46, 2.58, 9.56], [4.46, 4.3, 10.72], [5.95, 3.44, 11.91], [4.46, 2.59, 13.16], [4.46, 4.29, 14.48], [5.95, 3.46, 15.64], [4.51, 2.57, 16.9], [4.46, 6.01, 7.34], [2.97, 5.16, 9.56], [2.97, 6.88, 10.72], [4.46, 6.02, 11.91], [2.99, 5.15, 13.16], [2.96, 6.87, 14.41], [4.44, 5.99, 15.63], [2.92, 5.14, 16.87], [5.0, 2.57, 31.06], [3.09, 2.93, 30.86], [3.09, 2.94, 28.9], [5.0, 2.57, 28.01], [3.73, 1.09, 26.63], [3.09, 2.94, 25.35], [5.01, 2.57, 24.02], [3.73, 1.1, 22.69], [3.08, 2.94, 21.4], [4.97, 2.55, 19.99], [3.7, 1.11, 19.18], [2.45, 4.78, 31.06], [0.53, 5.14, 30.86], [0.54, 5.15, 28.9], [2.45, 4.78, 28.01], [1.18, 3.3, 26.63], [0.54, 5.15, 25.35], [2.46, 4.78, 24.02], [1.17, 3.31, 22.69], [0.53, 5.16, 21.44], [2.48, 4.8, 20.0], [1.1, 3.42, 19.16], [1.81, 1.46, 31.06], [-0.1, 1.83, 30.86], [-0.1, 1.83, 28.9], [1.81, 1.46, 28.01], [-3.93, 7.73, 26.63], [-0.1, 1.83, 25.35], [1.82, 1.47, 24.02], [-3.92, 7.73, 22.69], [-0.11, 1.83, 21.4], [1.8, 1.51, 20.05], [0.67, 0.01, 19.15], [-0.1, 6.99, 31.06], [-2.02, 7.36, 30.86], [-2.01, 7.36, 28.9], [-0.1, 6.99, 28.01], [-1.38, 5.52, 26.63], [-2.02, 7.36, 25.35], [-0.1, 6.99, 24.03], [-1.38, 5.51, 22.7], [-2.0, 7.36, 21.43], [-0.1, 7.0, 20.08], [-1.37, 5.53, 19.19], [-0.74, 3.67, 31.06], [6.28, 4.04, 30.86], [6.28, 4.04, 28.9], [-0.74, 3.67, 28.01], [6.92, 2.2, 26.63], [6.28, 4.04, 25.35], [-0.74, 3.67, 24.03], [6.91, 2.2, 22.69], [6.29, 4.03, 21.4], [-0.76, 3.67, 20.05], [6.83, 2.06, 19.15], [7.56, 0.36, 31.06], [5.64, 0.72, 30.86], [5.64, 0.73, 28.9], [7.56, 0.36, 28.01], [1.81, 6.62, 26.63], [5.64, 0.72, 25.35], [7.56, 0.36, 24.02], [1.82, 6.61, 22.7], [5.64, 0.7, 21.43], [7.58, 0.33, 20.06], [1.84, 6.59, 19.19], [-3.29, 5.88, 31.06], [3.73, 6.25, 30.86], [3.73, 6.25, 28.9], [-3.29, 5.89, 28.01], [4.37, 4.41, 26.63], [3.73, 6.25, 25.35], [-3.29, 5.88, 24.02], [4.37, 4.41, 22.68], [3.75, 6.26, 21.41], [-3.26, 5.87, 20.01], [4.4, 4.4, 19.17]], "relaxed_positions_A": [[1.49, 0.86, 7.34], [4.46, 7.74, 9.56], [-0.0, 1.72, 10.72], [1.48, 0.86, 11.91], [4.46, 7.73, 13.15], [-0.01, 1.72, 14.39], [1.48, 0.82, 15.61], [4.41, 7.75, 16.66], [-0.0, 3.43, 7.34], [7.44, 2.58, 9.56], [-1.49, 4.3, 10.72], [-0.01, 3.44, 11.91], [7.43, 2.59, 13.15], [-1.49, 4.3, 14.42], [0.04, 3.46, 15.61], [-1.45, 2.62, 16.67], [-1.49, 6.01, 7.34], [5.95, 5.16, 9.56], [-2.98, 6.88, 10.72], [-1.5, 6.02, 11.91], [5.94, 5.15, 13.16], [-2.98, 6.87, 14.41], [-1.49, 6.01, 15.61], [5.93, 5.21, 16.82], [4.46, 0.86, 7.34], [-1.49, 7.74, 9.56], [2.97, 1.72, 10.72], [4.46, 0.86, 11.91], [-1.5, 7.73, 13.15], [2.97, 1.71, 14.42], [4.45, 0.86, 15.61], [-1.51, 7.71, 16.75], [2.97, 3.43, 7.34], [1.48, 2.58, 9.56], [1.49, 4.3, 10.72], [2.97, 3.44, 11.91], [1.49, 2.58, 13.15], [1.49, 4.31, 14.42], [2.99, 3.43, 15.66], [1.51, 2.52, 16.7], [1.49, 6.01, 7.34], [-0.0, 5.16, 9.56], [-0.0, 6.88, 10.72], [1.48, 6.02, 11.91], [-0.0, 5.16, 13.16], [-0.01, 6.88, 14.41], [1.48, 6.03, 15.61], [0.02, 5.17, 16.75], [7.44, 0.86, 7.34], [1.48, 7.74, 9.56], [5.95, 1.72, 10.72], [7.44, 0.86, 11.91], [5.94, 0.01, 13.15], [5.94, 1.73, 14.41], [7.4, 0.89, 15.61], [5.93, 0.03, 16.73], [5.95, 3.43, 7.34], [4.46, 2.58, 9.56], [4.46, 4.3, 10.72], [5.95, 3.44, 11.91], [4.46, 2.59, 13.16], [4.46, 4.3, 14.46], [5.95, 3.47, 15.65], [4.51, 2.57, 16.85], [4.46, 6.01, 7.34], [2.97, 5.16, 9.56], [2.97, 6.88, 10.72], [4.46, 6.02, 11.91], [2.98, 5.16, 13.16], [2.97, 6.88, 14.41], [4.43, 6.01, 15.65], [2.92, 5.14, 16.84], [5.03, 2.54, 31.13], [3.11, 2.91, 30.94], [3.12, 2.91, 28.97], [5.03, 2.54, 28.08], [3.75, 1.06, 26.71], [3.12, 2.91, 25.43], [5.03, 2.54, 24.1], [3.76, 1.06, 22.76], [3.1, 2.91, 21.5], [5.0, 2.54, 20.06], [3.74, 1.12, 19.22], [2.47, 4.75, 31.13], [0.56, 5.12, 30.94], [0.56, 5.12, 28.97], [2.48, 4.75, 28.08], [1.2, 3.28, 26.71], [0.56, 5.12, 25.43], [2.48, 4.75, 24.1], [1.2, 3.28, 22.76], [0.55, 5.13, 21.5], [2.5, 4.76, 20.06], [1.16, 3.36, 19.22], [1.84, 1.43, 31.13], [-0.08, 1.8, 30.94], [-0.08, 1.8, 28.97], [1.84, 1.43, 28.08], [-3.91, 7.7, 26.71], [-0.08, 1.8, 25.43], [1.84, 1.43, 24.1], [-3.9, 7.69, 22.76], [-0.08, 1.8, 21.48], [1.84, 1.48, 20.09], [0.66, -0.04, 19.22], [-0.08, 6.96, 31.13], [-1.99, 7.33, 30.94], [-1.99, 7.33, 28.97], [-0.08, 6.96, 28.08], [-1.35, 5.49, 26.71], [-1.99, 7.33, 25.43], [-0.08, 6.96, 24.1], [-1.35, 5.48, 22.76], [-1.97, 7.32, 21.49], [-0.08, 6.96, 20.08], [-1.38, 5.45, 19.23], [-0.72, 3.64, 31.13], [6.3, 4.01, 30.94], [6.31, 4.02, 28.97], [-0.71, 3.65, 28.08], [6.94, 2.17, 26.71], [6.31, 4.01, 25.43], [-0.72, 3.64, 24.1], [6.94, 2.16, 22.76], [6.31, 4.0, 21.49], [-0.75, 3.62, 20.09], [6.88, 2.08, 19.22], [7.58, 0.33, 31.13], [5.67, 0.69, 30.94], [5.67, 0.7, 28.97], [7.58, 0.33, 28.08], [1.84, 6.59, 26.71], [5.67, 0.7, 25.43], [7.58, 0.33, 24.1], [1.84, 6.59, 22.76], [5.66, 0.67, 21.49], [7.61, 0.3, 20.1], [1.9, 6.56, 19.22], [-3.27, 5.85, 31.13], [3.75, 6.22, 30.94], [3.75, 6.23, 28.97], [-3.27, 5.86, 28.08], [4.39, 4.38, 26.71], [3.75, 6.22, 25.43], [-3.26, 5.85, 24.1], [4.39, 4.38, 22.76], [3.76, 6.22, 21.5], [-3.25, 5.83, 20.07], [4.4, 4.37, 19.2]], "largest_force_eV_per_A": 0.054}, "notes_on_the_results": {"warnings": ["Hf₃Al₃C₅ has few states at its Fermi level, which its faces, strain or doping can therefore move, and it's calculated without spin–orbit coupling."]}, "run_times": ["structure search with the learned potential PET-MAD and D3 (149 atoms): 164 s on 16 vCPUs (Intel Xeon).", "r²SCAN+rVV10 relaxation of a slab in our DFT code, 7 runs (72 to 149 atoms): 51 to 1,012 s each on 16 vCPUs (Intel Xeon).", "r²SCAN+rVV10 single point of a slab in our DFT code, 3 runs (149 atoms): 379 to 964 s each on 60 vCPUs (AMD EPYC, Intel Xeon).", "r²SCAN+rVV10 single point of a slab in our DFT code, 4 runs (72 to 77 atoms): 83 to 452 s each on 16 vCPUs (Intel Xeon)."]}